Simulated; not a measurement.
{"material": "amorphous Zr₀.₆Si₀.₄O₁.₂₂N₀.₅₂ on GaN", "family": "amorphous insulators on GaN and silicon carbide", "design": {"channel": "GaN", "host": "Zr", "guest": "Si", "share": 0.4, "nitrogen": 0.3}, "what": "one periodic stack of amorphous Zr₀.₆Si₀.₄O₁.₂₂N₀.₅₂ and GaN(0001), with two interfaces", "formula": "Ga120Zr25H18N144O57Si17", "method": "Quenched from the melt with the learned potential PET-MAD, and partly relaxed in r²SCAN with the channel's inner planes held. The barriers use this stack's line-up, HSE06 edges for the channel, and dielectric-dependent PBE0 edges for the vibrating glass. The channel is two mirrored halves, whose backs are capped with hydrogen and face each other across a gap.", "check_against_measurements": {"summary": "Barriers for holes were compared with 18 photoemission values from three groups, mostly of simple oxides on GaN. A change of insulator within one group's values was 0.63 eV off, against 1.03 eV for predicting no change, but among the metal oxides alone it was hardly better than predicting no change. Barriers for electrons failed the same check (1.6 eV off, no better than no change), and oxynitrides, the interface's own dipole and the other properties are unchecked.", "properties": {"barrier for holes": {"bar": "missed, with an error in a change of 0.63 eV, where 0.5 was allowed and predicting no change gives 1.03", "least_change_taken_as_resolved": "0.65 eV"}}, "failed": {"barrier for electrons": "an error in a change of 1.63 eV, against a bar of 0.50 and 1.60 for predicting no change"}}, "known_limit": "Against 12 measured cases on GaN and SiC, ten of this method's conduction edges were within about 0.8 eV, as often high as low. MgO's was about 3 eV too low, and that of an oxide of Al and Ti 1.5 eV too high. So a change in the barrier for electrons between insulators was no better than predicting none.", "caveats": ["By our own rule, a cell is partly crystallised if its cations' strongest Bragg peak is over half a perfect crystal's. Glassy ones have 0.15 to 0.4 of it, and some lie between.", "The hybrid's gaps of these glasses can miss those of real films by about 2 eV either way. Silica's is 9.9 eV against a measured 8.9 (Afanas'ev and Stesmans, 2000), and MgO's barriers on GaN are 2.3 eV for holes and 0.1 for electrons, against a measured 1.2 and 2.8 (Supardan and colleagues, 2019)."], "against_photoemission": "This very pair wasn't compared. In the check's ZrO₂ on GaN, the insulator's conduction edge over the channel's valence edge is 0.32 eV below one group's measured value, and the barrier for holes is 0.75 eV above one group's measured value. Nitrogen moves the valence edge, and this design may miss by another amount.", "quench_ps": 13.8, "partly_crystallised": false, "strongest_bragg_peak_of_the_cations": 0.234, "barriers_ev": {"electrons": 0.887, "holes": 0.904}, "r2scan_gap_at_one_k_point_ev": 2.273, "largest_force_left_ev_angstrom": 0.643, "structure_from_learned_potential": {"lattice_angstrom": [[9.567, 5.524, 0.0], [-9.567, 5.524, 0.0], [0.0, 0.0, 45.913]], "sites_fractional": [["Ga", 0.002, 0.5051, 0.6097], ["Ga", 0.1706, 0.8399, 0.614], ["Ga", 0.0018, 0.0066, 0.6102], ["Ga", 0.1679, 0.3366, 0.6117], ["Ga", 0.3334, 0.6704, 0.6113], ["Ga", 0.3372, 0.1721, 0.6138], ["Ga", 0.4999, 0.5021, 0.6116], ["Ga", 0.6676, 0.8357, 0.608], ["Ga", 0.5026, 0.0037, 0.6117], ["Ga", 0.6673, 0.3387, 0.6109], ["Ga", 0.8399, 0.675, 0.6112], ["Ga", 0.8329, 0.1672, 0.6074], ["N", 0.1684, 0.6744, 0.5971], ["N", 0.337, 0.0051, 0.5982], ["N", 0.1717, 0.1722, 0.598], ["N", 0.3361, 0.504, 0.5973], ["N", 0.4994, 0.8365, 0.5972], ["N", 0.5012, 0.3376, 0.5975], ["N", 0.6685, 0.6674, 0.5974], ["N", 0.8342, 0.0014, 0.5955], ["N", 0.6648, 0.1701, 0.5966], ["N", 0.8347, 0.5063, 0.5972], ["N", 0.0046, 0.8394, 0.5973], ["N", 0.0011, 0.3349, 0.596], ["Ga", 0.1672, 0.6686, 0.5548], ["Ga", 0.3334, 0.0005, 0.5555], ["Ga", 0.1682, 0.1679, 0.5551], ["Ga", 0.3338, 0.5005, 0.5549], ["Ga", 0.4989, 0.8337, 0.5545], ["Ga", 0.4996, 0.3334, 0.555], ["Ga", 0.6668, 0.6657, 0.5546], ["Ga", 0.834, 0.0001, 0.5535], ["Ga", 0.6653, 0.1668, 0.5542], ["Ga", 0.8335, 0.5009, 0.5546], ["Ga", 0.0013, 0.8339, 0.5549], ["Ga", 0.001, 0.3339, 0.554], ["N", 0.0, 0.5, 0.5406], ["N", 0.1667, 0.8333, 0.5406], ["N", 0.0, 0.0, 0.5406], ["N", 0.1667, 0.3333, 0.5406], ["N", 0.3333, 0.6667, 0.5406], ["N", 0.3333, 0.1667, 0.5406], ["N", 0.5, 0.5, 0.5406], ["N", 0.6667, 0.8333, 0.5406], ["N", 0.5, 0.0, 0.5406], ["N", 0.6667, 0.3333, 0.5406], ["N", 0.8333, 0.6667, 0.5406], ["N", 0.8333, 0.1667, 0.5406], ["Ga", 0.0, 0.5, 0.498], ["Ga", 0.1667, 0.8333, 0.498], ["Ga", 0.0, 0.0, 0.498], ["Ga", 0.1667, 0.3333, 0.498], ["Ga", 0.3333, 0.6667, 0.498], ["Ga", 0.3333, 0.1667, 0.498], ["Ga", 0.5, 0.5, 0.498], ["Ga", 0.6667, 0.8333, 0.498], ["Ga", 0.5, 0.0, 0.498], ["Ga", 0.6667, 0.3333, 0.498], ["Ga", 0.8333, 0.6667, 0.498], ["Ga", 0.8333, 0.1667, 0.498], ["N", 0.1667, 0.6667, 0.484], ["N", 0.3333, 1.0, 0.484], ["N", 0.1667, 0.1667, 0.484], ["N", 0.3333, 0.5, 0.484], ["N", 0.5, 0.8333, 0.484], ["N", 0.5, 0.3333, 0.484], ["N", 0.6667, 0.6667, 0.484], ["N", 0.8333, 1.0, 0.484], ["N", 0.6667, 0.1667, 0.484], ["N", 0.8333, 0.5, 0.484], ["N", 0.0, 0.8333, 0.484], ["N", 1.0, 0.3333, 0.484], ["Ga", 0.1667, 0.6667, 0.4414], ["Ga", 0.3333, 1.0, 0.4414], ["Ga", 0.1667, 0.1667, 0.4414], ["Ga", 0.3333, 0.5, 0.4414], ["Ga", 0.5, 0.8333, 0.4414], ["Ga", 0.5, 0.3333, 0.4414], ["Ga", 0.6667, 0.6667, 0.4414], ["Ga", 0.8333, 1.0, 0.4414], ["Ga", 0.6667, 0.1667, 0.4414], ["Ga", 0.8333, 0.5, 0.4414], ["Ga", 0.0, 0.8333, 0.4414], ["Ga", 1.0, 0.3333, 0.4414], ["N", 0.0, 0.5, 0.4275], ["N", 0.1667, 0.8333, 0.4275], ["N", 0.0, 0.0, 0.4275], ["N", 0.1667, 0.3333, 0.4275], ["N", 0.3333, 0.6667, 0.4275], ["N", 0.3333, 0.1667, 0.4275], ["N", 0.5, 0.5, 0.4275], ["N", 0.6667, 0.8333, 0.4275], ["N", 0.5, 0.0, 0.4275], ["N", 0.6667, 0.3333, 0.4275], ["N", 0.8333, 0.6667, 0.4275], ["N", 0.8333, 0.1667, 0.4275], ["Ga", 0.0, 0.5, 0.3848], ["Ga", 0.1667, 0.8333, 0.3848], ["Ga", 0.0, 0.0, 0.3848], ["Ga", 0.1667, 0.3333, 0.3848], ["Ga", 0.3333, 0.6667, 0.3848], ["Ga", 0.3333, 0.1667, 0.3848], ["Ga", 0.5, 0.5, 0.3848], ["Ga", 0.6667, 0.8333, 0.3848], ["Ga", 0.5, 0.0, 0.3848], ["Ga", 0.6667, 0.3333, 0.3848], ["Ga", 0.8333, 0.6667, 0.3848], ["Ga", 0.8333, 0.1667, 0.3848], ["N", 0.1667, 0.6667, 0.3709], ["N", 0.3333, 1.0, 0.3709], ["N", 0.1667, 0.1667, 0.3709], ["N", 0.3333, 0.5, 0.3709], ["N", 0.5, 0.8333, 0.3709], ["N", 0.5, 0.3333, 0.3709], ["N", 0.6667, 0.6667, 0.3709], ["N", 0.8333, 1.0, 0.3709], ["N", 0.6667, 0.1667, 0.3709], ["N", 0.8333, 0.5, 0.3709], ["N", 0.0, 0.8333, 0.3709], ["N", 1.0, 0.3333, 0.3709], ["H", 0.3333, 1.0, 0.3487], ["H", 0.1667, 0.1667, 0.3487], ["H", 0.3333, 0.5, 0.3487], ["H", 0.5, 0.8333, 0.3487], ["H", 0.6667, 0.6667, 0.3487], ["H", 0.6667, 0.1667, 0.3487], ["H", 0.8333, 0.5, 0.3487], ["H", 0.0, 0.8333, 0.3487], ["H", 1.0, 0.3333, 0.3487], ["Ga", 0.9987, 0.4981, 0.0006], ["Ga", 0.1729, 0.8347, 0.0001], ["Ga", 0.9917, 0.9941, 0.001], ["Ga", 0.1637, 0.329, 0.0005], ["Ga", 0.3306, 0.6598, 0.998], ["Ga", 0.3377, 0.1624, 0.0016], ["Ga", 0.495, 0.4918, 0.9989], ["Ga", 0.6583, 0.8189, 0.9966], ["Ga", 0.507, 0.9996, 0.0029], ["Ga", 0.6701, 0.3376, 0.9973], ["Ga", 0.8382, 0.6699, 0.0002], ["Ga", 0.8337, 0.1653, 0.0026], ["N", 0.1665, 0.6638, 0.0128], ["N", 0.3376, 0.9987, 0.0158], ["N", 0.1664, 0.1615, 0.013], ["N", 0.3311, 0.4956, 0.0145], ["N", 0.4974, 0.8256, 0.0131], ["N", 0.5018, 0.3301, 0.0138], ["N", 0.6645, 0.6591, 0.0129], ["N", 0.823, 0.9911, 0.0144], ["N", 0.6702, 0.1727, 0.0143], ["N", 0.8348, 0.5007, 0.0141], ["N", 0.0057, 0.8349, 0.0146], ["N", 0.0006, 0.3334, 0.0148], ["Ga", 0.1673, 0.6664, 0.056], ["Ga", 0.3336, 0.9998, 0.0574], ["Ga", 0.1668, 0.1661, 0.0564], ["Ga", 0.3336, 0.4999, 0.0564], ["Ga", 0.4999, 0.8312, 0.0559], ["Ga", 0.5012, 0.3336, 0.0562], ["Ga", 0.6662, 0.6659, 0.0557], ["Ga", 0.8311, 0.9978, 0.0566], ["Ga", 0.6672, 0.1687, 0.0567], ["Ga", 0.833, 0.4998, 0.0563], ["Ga", 0.001, 0.8334, 0.0567], ["Ga", 0.0006, 0.3339, 0.057], ["N", 0.0, 0.5, 0.0705], ["N", 0.1667, 0.8333, 0.0705], ["N", 0.0, 0.0, 0.0705], ["N", 0.1667, 0.3333, 0.0705], ["N", 0.3333, 0.6667, 0.0705], ["N", 0.3333, 0.1667, 0.0705], ["N", 0.5, 0.5, 0.0705], ["N", 0.6667, 0.8333, 0.0705], ["N", 0.5, 0.0, 0.0705], ["N", 0.6667, 0.3333, 0.0705], ["N", 0.8333, 0.6667, 0.0705], ["N", 0.8333, 0.1667, 0.0705], ["Ga", 0.0, 0.5, 0.1131], ["Ga", 0.1667, 0.8333, 0.1131], ["Ga", 0.0, 0.0, 0.1131], ["Ga", 0.1667, 0.3333, 0.1131], ["Ga", 0.3333, 0.6667, 0.1131], ["Ga", 0.3333, 0.1667, 0.1131], ["Ga", 0.5, 0.5, 0.1131], ["Ga", 0.6667, 0.8333, 0.1131], ["Ga", 0.5, 0.0, 0.1131], ["Ga", 0.6667, 0.3333, 0.1131], ["Ga", 0.8333, 0.6667, 0.1131], ["Ga", 0.8333, 0.1667, 0.1131], ["N", 0.1667, 0.6667, 0.1271], ["N", 0.3333, 1.0, 0.1271], ["N", 0.1667, 0.1667, 0.1271], ["N", 0.3333, 0.5, 0.1271], ["N", 0.5, 0.8333, 0.1271], ["N", 0.5, 0.3333, 0.1271], ["N", 0.6667, 0.6667, 0.1271], ["N", 0.8333, 1.0, 0.1271], ["N", 0.6667, 0.1667, 0.1271], ["N", 0.8333, 0.5, 0.1271], ["N", 0.0, 0.8333, 0.1271], ["N", 1.0, 0.3333, 0.1271], ["Ga", 0.1667, 0.6667, 0.1697], ["Ga", 0.3333, 1.0, 0.1697], ["Ga", 0.1667, 0.1667, 0.1697], ["Ga", 0.3333, 0.5, 0.1697], ["Ga", 0.5, 0.8333, 0.1697], ["Ga", 0.5, 0.3333, 0.1697], ["Ga", 0.6667, 0.6667, 0.1697], ["Ga", 0.8333, 1.0, 0.1697], ["Ga", 0.6667, 0.1667, 0.1697], ["Ga", 0.8333, 0.5, 0.1697], ["Ga", 0.0, 0.8333, 0.1697], ["Ga", 1.0, 0.3333, 0.1697], ["N", 0.0, 0.5, 0.1836], ["N", 0.1667, 0.8333, 0.1836], ["N", 0.0, 0.0, 0.1836], ["N", 0.1667, 0.3333, 0.1836], ["N", 0.3333, 0.6667, 0.1836], ["N", 0.3333, 0.1667, 0.1836], ["N", 0.5, 0.5, 0.1836], ["N", 0.6667, 0.8333, 0.1836], ["N", 0.5, 0.0, 0.1836], ["N", 0.6667, 0.3333, 0.1836], ["N", 0.8333, 0.6667, 0.1836], ["N", 0.8333, 0.1667, 0.1836], ["Ga", 0.0, 0.5, 0.2263], ["Ga", 0.1667, 0.8333, 0.2263], ["Ga", 0.0, 0.0, 0.2263], ["Ga", 0.1667, 0.3333, 0.2263], ["Ga", 0.3333, 0.6667, 0.2263], ["Ga", 0.3333, 0.1667, 0.2263], ["Ga", 0.5, 0.5, 0.2263], ["Ga", 0.6667, 0.8333, 0.2263], ["Ga", 0.5, 0.0, 0.2263], ["Ga", 0.6667, 0.3333, 0.2263], ["Ga", 0.8333, 0.6667, 0.2263], ["Ga", 0.8333, 0.1667, 0.2263], ["N", 0.1667, 0.6667, 0.2402], ["N", 0.3333, 1.0, 0.2402], ["N", 0.1667, 0.1667, 0.2402], ["N", 0.3333, 0.5, 0.2402], ["N", 0.5, 0.8333, 0.2402], ["N", 0.5, 0.3333, 0.2402], ["N", 0.6667, 0.6667, 0.2402], ["N", 0.8333, 1.0, 0.2402], ["N", 0.6667, 0.1667, 0.2402], ["N", 0.8333, 0.5, 0.2402], ["N", 0.0, 0.8333, 0.2402], ["N", 1.0, 0.3333, 0.2402], ["H", 0.3333, 1.0, 0.2624], ["H", 0.1667, 0.1667, 0.2624], ["H", 0.3333, 0.5, 0.2624], ["H", 0.5, 0.8333, 0.2624], ["H", 0.6667, 0.6667, 0.2624], ["H", 0.6667, 0.1667, 0.2624], ["H", 0.8333, 0.5, 0.2624], ["H", 0.0, 0.8333, 0.2624], ["H", 1.0, 0.3333, 0.2624], ["O", 0.8028, 0.1495, 0.6475], ["O", 0.8248, 0.2253, 0.8522], ["O", 0.5207, 0.2026, 0.703], ["Si", 0.1675, 0.5058, 0.6612], ["N", 0.8867, 0.5676, 0.9087], ["N", 0.7163, 0.9413, 0.8113], ["Zr", 0.6788, 0.6764, 0.6745], ["Si", 0.3086, 0.4724, 0.9468], ["N", 0.1577, 0.4131, 0.7483], ["Zr", 0.8406, 0.3318, 0.6682], ["Zr", 0.0312, 0.9008, 0.6743], ["N", 0.8798, 0.6871, 0.9595], ["Si", 0.9268, 0.8363, 0.9405], ["Si", 0.81, 0.8586, 0.7268], ["N", 0.1529, 0.3248, 0.9585], ["O", 0.3904, 0.0019, 0.758], ["O", 0.0602, 0.4729, 0.8942], ["Si", 0.6377, 0.7033, 0.9245], ["Zr", 0.6733, 0.9835, 0.675], ["Zr", 0.0082, 0.4214, 0.8426], ["N", 0.37, 0.1895, 0.6547], ["O", 0.7686, 0.5998, 0.8585], ["O", 0.3634, 0.3762, 0.7185], ["Si", 0.7198, 0.4065, 0.7869], ["O", 0.0118, 0.6033, 0.8564], ["Zr", 0.2176, 0.9739, 0.8906], ["O", 0.8046, 0.2524, 0.9134], ["N", 0.6768, 0.8294, 0.7039], ["O", 0.8244, 0.3901, 0.711], ["Zr", 0.7786, 0.0045, 0.9372], ["O", 0.1045, 0.9002, 0.7558], ["Zr", 0.1306, 0.1414, 0.9358], ["O", 0.3582, 0.1406, 0.9595], ["Si", 0.4803, 0.1214, 0.7821], ["O", 0.6599, 0.831, 0.6484], ["O", 0.1137, 0.5653, 0.8075], ["O", 0.1682, 0.8699, 0.8117], ["O", 0.1731, 0.367, 0.6513], ["O", 0.5191, 0.5099, 0.6534], ["O", 0.8221, 0.1668, 0.7008], ["O", 0.6883, 0.3494, 0.6513], ["O", 0.3728, 0.6619, 0.7257], ["O", 0.6319, 0.4759, 0.7997], ["O", 0.9671, 0.4861, 0.9582], ["O", 0.3951, 0.9973, 0.9144], ["Zr", 0.6734, 0.1693, 0.8822], ["Zr", 0.6701, 0.1959, 0.7291], ["Si", 0.7294, 0.8091, 0.7952], ["N", 0.7177, 0.8105, 0.7582], ["O", 0.8815, 0.7687, 0.7099], ["N", 0.9583, 0.9808, 0.9604], ["Zr", 0.9454, 0.7359, 0.8375], ["O", 0.0163, 0.2911, 0.8072], ["Si", 0.5033, 0.5017, 0.8054], ["O", 0.5701, 0.6727, 0.8049], ["N", 0.6553, 0.5202, 0.7046], ["O", 0.9802, 0.1517, 0.9145], ["O", 0.0738, 0.9183, 0.9226], ["O", 0.4127, 0.7989, 0.7804], ["O", 0.6371, 0.3412, 0.8877], ["O", 0.5642, 0.0685, 0.8038], ["Si", 0.1183, 0.032, 0.7373], ["Zr", 0.9803, 0.2075, 0.7323], ["O", 0.2902, 0.448, 0.9114], ["O", 0.5172, 0.7056, 0.9031], ["Zr", 0.3734, 0.5257, 0.8707], ["O", 0.2344, 0.8631, 0.9619], ["N", 0.3901, 0.704, 0.8548], ["O", 0.8476, 0.1742, 0.9625], ["O", 0.9924, 0.0165, 0.6501], ["Si", 0.247, 0.0351, 0.8236], ["O", 0.5173, 0.0172, 0.963], ["Zr", 0.2189, 0.8185, 0.7708], ["O", 0.3235, 0.0413, 0.8534], ["Zr", 0.0028, 0.4555, 0.7752], ["N", 0.1179, 0.6367, 0.7452], ["N", 0.6856, 0.3931, 0.9564], ["O", 0.2826, 0.1728, 0.9069], ["Zr", 0.8331, 0.5699, 0.7222], ["N", 0.1788, 0.8766, 0.6549], ["O", 0.311, 0.6126, 0.9584], ["Si", 0.3735, 0.9987, 0.9503], ["N", 0.0107, 0.4894, 0.6503], ["O", 0.5094, 0.9929, 0.6546], ["O", 0.5654, 0.986, 0.7169], ["O", 0.1956, 0.0237, 0.7063], ["N", 0.6472, 0.8011, 0.9552], ["Zr", 0.2088, 0.2993, 0.8164], ["N", 0.6203, 0.5462, 0.9112], ["Zr", 0.4752, 0.3513, 0.6859], ["Zr", 0.4387, 0.8348, 0.8909], ["O", 0.3674, 0.1421, 0.8007], ["O", 0.1447, 0.4955, 0.6966], ["O", 0.8072, 0.8203, 0.9151], ["O", 0.8521, 0.714, 0.6526], ["O", 0.1491, 0.1063, 0.8261], ["O", 0.8392, 0.5256, 0.7647], ["O", 0.6398, 0.9865, 0.9057], ["Zr", 0.7883, 0.1573, 0.8051], ["N", 0.84, 0.2056, 0.7603], ["O", 0.3048, 0.6481, 0.651], ["O", 0.0412, 0.8779, 0.8647], ["O", 0.529, 0.9794, 0.8585], ["N", 0.9598, 0.012, 0.7248], ["N", 0.4087, 0.4287, 0.8352], ["Zr", 0.3608, 0.0315, 0.6762], ["N", 0.6073, 0.2668, 0.7659], ["O", 0.3757, 0.4237, 0.7794], ["N", 0.1655, 0.1843, 0.7551], ["O", 0.8536, 0.786, 0.8063], ["N", 0.4427, 0.4505, 0.9589], ["N", 0.8276, 0.3768, 0.8079], ["Si", 0.2795, 0.3531, 0.7486], ["Zr", 0.9909, 0.3365, 0.9308], ["Si", 0.8484, 0.5297, 0.9459], ["O", 0.1941, 0.7576, 0.8963], ["Si", 0.7303, 0.5176, 0.8893], ["O", 0.1707, 0.3892, 0.8522], ["Zr", 0.5365, 0.8207, 0.7418], ["Si", 0.2039, 0.5631, 0.7283], ["Zr", 0.5104, 0.3485, 0.9324], ["Zr", 0.5047, 0.8536, 0.8217], ["Si", 0.0447, 0.6126, 0.8919]]}, "structure_after_r2scan": {"lattice_angstrom": [[9.567, 5.524, 0.0], [-9.567, 5.524, 0.0], [0.0, 0.0, 45.913]], "sites_fractional": [["Ga", 0.0006, 0.5032, 0.6098], ["Ga", 0.1698, 0.8393, 0.6141], ["Ga", 0.0012, 0.0056, 0.61], ["Ga", 0.1667, 0.3343, 0.6109], ["Ga", 0.3309, 0.667, 0.6121], ["Ga", 0.3376, 0.1723, 0.6143], ["Ga", 0.4991, 0.5007, 0.6119], ["Ga", 0.6667, 0.8346, 0.6084], ["Ga", 0.5012, 0.0018, 0.6122], ["Ga", 0.667, 0.3365, 0.6109], ["Ga", 0.8383, 0.6736, 0.611], ["Ga", 0.8319, 0.1647, 0.6081], ["N", 0.1678, 0.673, 0.5974], ["N", 0.3367, 0.0046, 0.5985], ["N", 0.1715, 0.1705, 0.5978], ["N", 0.3357, 0.5029, 0.5973], ["N", 0.4973, 0.8342, 0.5977], ["N", 0.5014, 0.3371, 0.5977], ["N", 0.6672, 0.6663, 0.5975], ["N", 0.8332, 0.9998, 0.5955], ["N", 0.6641, 0.1676, 0.5968], ["N", 0.8339, 0.505, 0.5972], ["N", 0.0038, 0.8382, 0.5973], ["N", 0.9992, 0.3326, 0.596], ["Ga", 0.1672, 0.6686, 0.555], ["Ga", 0.3335, 0.0007, 0.5557], ["Ga", 0.1683, 0.1677, 0.555], ["Ga", 0.334, 0.5006, 0.5549], ["Ga", 0.4985, 0.8335, 0.5548], ["Ga", 0.4996, 0.3334, 0.5551], ["Ga", 0.6666, 0.6656, 0.5546], ["Ga", 0.8339, 0.0001, 0.5536], ["Ga", 0.6653, 0.1665, 0.5544], ["Ga", 0.8334, 0.5008, 0.5546], ["Ga", 0.0012, 0.8338, 0.5549], ["Ga", 0.0005, 0.3334, 0.5541], ["N", 0.0, 0.5, 0.5406], ["N", 0.1667, 0.8333, 0.5406], ["N", 0.0, 0.0, 0.5406], ["N", 0.1667, 0.3333, 0.5406], ["N", 0.3333, 0.6667, 0.5406], ["N", 0.3333, 0.1667, 0.5406], ["N", 0.5, 0.5, 0.5406], ["N", 0.6667, 0.8333, 0.5406], ["N", 0.5, 0.0, 0.5406], ["N", 0.6667, 0.3333, 0.5406], ["N", 0.8333, 0.6667, 0.5406], ["N", 0.8333, 0.1667, 0.5406], ["Ga", 0.0, 0.5, 0.498], ["Ga", 0.1667, 0.8333, 0.498], ["Ga", 0.0, 0.0, 0.498], ["Ga", 0.1667, 0.3333, 0.498], ["Ga", 0.3333, 0.6667, 0.498], ["Ga", 0.3333, 0.1667, 0.498], ["Ga", 0.5, 0.5, 0.498], ["Ga", 0.6667, 0.8333, 0.498], ["Ga", 0.5, 0.0, 0.498], ["Ga", 0.6667, 0.3333, 0.498], ["Ga", 0.8333, 0.6667, 0.498], ["Ga", 0.8333, 0.1667, 0.498], ["N", 0.1667, 0.6667, 0.484], ["N", 0.3333, 1.0, 0.484], ["N", 0.1667, 0.1667, 0.484], ["N", 0.3333, 0.5, 0.484], ["N", 0.5, 0.8333, 0.484], ["N", 0.5, 0.3333, 0.484], ["N", 0.6667, 0.6667, 0.484], ["N", 0.8333, 1.0, 0.484], ["N", 0.6667, 0.1667, 0.484], ["N", 0.8333, 0.5, 0.484], ["N", 0.0, 0.8333, 0.484], ["N", 1.0, 0.3333, 0.484], ["Ga", 0.1667, 0.6667, 0.4414], ["Ga", 0.3333, 1.0, 0.4414], ["Ga", 0.1667, 0.1667, 0.4414], ["Ga", 0.3333, 0.5, 0.4414], ["Ga", 0.5, 0.8333, 0.4414], ["Ga", 0.5, 0.3333, 0.4414], ["Ga", 0.6667, 0.6667, 0.4414], ["Ga", 0.8333, 1.0, 0.4414], ["Ga", 0.6667, 0.1667, 0.4414], ["Ga", 0.8333, 0.5, 0.4414], ["Ga", 0.0, 0.8333, 0.4414], ["Ga", 1.0, 0.3333, 0.4414], ["N", 0.0, 0.5, 0.4275], ["N", 0.1667, 0.8333, 0.4275], ["N", 0.0, 0.0, 0.4275], ["N", 0.1667, 0.3333, 0.4275], ["N", 0.3333, 0.6667, 0.4275], ["N", 0.3333, 0.1667, 0.4275], ["N", 0.5, 0.5, 0.4275], ["N", 0.6667, 0.8333, 0.4275], ["N", 0.5, 0.0, 0.4275], ["N", 0.6667, 0.3333, 0.4275], ["N", 0.8333, 0.6667, 0.4275], ["N", 0.8333, 0.1667, 0.4275], ["Ga", 0.0, 0.5, 0.3848], ["Ga", 0.1667, 0.8333, 0.3848], ["Ga", 0.0, 0.0, 0.3848], ["Ga", 0.1667, 0.3333, 0.3848], ["Ga", 0.3333, 0.6667, 0.3848], ["Ga", 0.3333, 0.1667, 0.3848], ["Ga", 0.5, 0.5, 0.3848], ["Ga", 0.6667, 0.8333, 0.3848], ["Ga", 0.5, 0.0, 0.3848], ["Ga", 0.6667, 0.3333, 0.3848], ["Ga", 0.8333, 0.6667, 0.3848], ["Ga", 0.8333, 0.1667, 0.3848], ["N", 0.1667, 0.6667, 0.3709], ["N", 0.3333, 1.0, 0.3709], ["N", 0.1667, 0.1667, 0.3709], ["N", 0.3333, 0.5, 0.3709], ["N", 0.5, 0.8333, 0.3709], ["N", 0.5, 0.3333, 0.3709], ["N", 0.6667, 0.6667, 0.3709], ["N", 0.8333, 1.0, 0.3709], ["N", 0.6667, 0.1667, 0.3709], ["N", 0.8333, 0.5, 0.3709], ["N", 0.0, 0.8333, 0.3709], ["N", 1.0, 0.3333, 0.3709], ["H", 0.3333, 1.0, 0.3487], ["H", 0.1667, 0.1667, 0.3487], ["H", 0.3333, 0.5, 0.3487], ["H", 0.5, 0.8333, 0.3487], ["H", 0.6667, 0.6667, 0.3487], ["H", 0.6667, 0.1667, 0.3487], ["H", 0.8333, 0.5, 0.3487], ["H", 0.0, 0.8333, 0.3487], ["H", 1.0, 0.3333, 0.3487], ["Ga", 0.9971, 0.4981, 0.0008], ["Ga", 0.1715, 0.8346, 0.9999], ["Ga", 0.9913, 0.9936, 0.0006], ["Ga", 0.1622, 0.3279, 0.0007], ["Ga", 0.3294, 0.6586, 0.9978], ["Ga", 0.3363, 0.1626, 0.0015], ["Ga", 0.495, 0.4924, 0.9993], ["Ga", 0.6569, 0.8181, 0.9968], ["Ga", 0.5044, 0.9992, 0.0027], ["Ga", 0.6689, 0.3377, 0.9971], ["Ga", 0.8377, 0.6698, 0.9999], ["Ga", 0.831, 0.1643, 0.0021], ["N", 0.1659, 0.6639, 0.0126], ["N", 0.3358, 0.9986, 0.0156], ["N", 0.1654, 0.161, 0.0133], ["N", 0.3299, 0.4953, 0.0146], ["N", 0.4958, 0.8253, 0.013], ["N", 0.5011, 0.3297, 0.0138], ["N", 0.6649, 0.6597, 0.0131], ["N", 0.8227, 0.9918, 0.014], ["N", 0.6684, 0.172, 0.0141], ["N", 0.8335, 0.5007, 0.014], ["N", 0.0046, 0.8342, 0.0144], ["N", 0.9983, 0.3324, 0.0144], ["Ga", 0.1672, 0.6665, 0.0559], ["Ga", 0.3333, 0.9998, 0.0573], ["Ga", 0.1667, 0.1659, 0.0563], ["Ga", 0.3333, 0.4999, 0.0564], ["Ga", 0.4996, 0.8312, 0.0559], ["Ga", 0.501, 0.3334, 0.0562], ["Ga", 0.6664, 0.666, 0.0558], ["Ga", 0.8309, 0.998, 0.0563], ["Ga", 0.667, 0.1687, 0.0565], ["Ga", 0.8327, 0.4999, 0.0563], ["Ga", 0.0009, 0.8334, 0.0566], ["Ga", 0.0001, 0.3337, 0.0569], ["N", 0.0, 0.5, 0.0705], ["N", 0.1667, 0.8333, 0.0705], ["N", 0.0, 0.0, 0.0705], ["N", 0.1667, 0.3333, 0.0705], ["N", 0.3333, 0.6667, 0.0705], ["N", 0.3333, 0.1667, 0.0705], ["N", 0.5, 0.5, 0.0705], ["N", 0.6667, 0.8333, 0.0705], ["N", 0.5, 0.0, 0.0705], ["N", 0.6667, 0.3333, 0.0705], ["N", 0.8333, 0.6667, 0.0705], ["N", 0.8333, 0.1667, 0.0705], ["Ga", 0.0, 0.5, 0.1131], ["Ga", 0.1667, 0.8333, 0.1131], ["Ga", 0.0, 0.0, 0.1131], ["Ga", 0.1667, 0.3333, 0.1131], ["Ga", 0.3333, 0.6667, 0.1131], ["Ga", 0.3333, 0.1667, 0.1131], ["Ga", 0.5, 0.5, 0.1131], ["Ga", 0.6667, 0.8333, 0.1131], ["Ga", 0.5, 0.0, 0.1131], ["Ga", 0.6667, 0.3333, 0.1131], ["Ga", 0.8333, 0.6667, 0.1131], ["Ga", 0.8333, 0.1667, 0.1131], ["N", 0.1667, 0.6667, 0.1271], ["N", 0.3333, 1.0, 0.1271], ["N", 0.1667, 0.1667, 0.1271], ["N", 0.3333, 0.5, 0.1271], ["N", 0.5, 0.8333, 0.1271], ["N", 0.5, 0.3333, 0.1271], ["N", 0.6667, 0.6667, 0.1271], ["N", 0.8333, 1.0, 0.1271], ["N", 0.6667, 0.1667, 0.1271], ["N", 0.8333, 0.5, 0.1271], ["N", 0.0, 0.8333, 0.1271], ["N", 1.0, 0.3333, 0.1271], ["Ga", 0.1667, 0.6667, 0.1697], ["Ga", 0.3333, 1.0, 0.1697], ["Ga", 0.1667, 0.1667, 0.1697], ["Ga", 0.3333, 0.5, 0.1697], ["Ga", 0.5, 0.8333, 0.1697], ["Ga", 0.5, 0.3333, 0.1697], ["Ga", 0.6667, 0.6667, 0.1697], ["Ga", 0.8333, 1.0, 0.1697], ["Ga", 0.6667, 0.1667, 0.1697], ["Ga", 0.8333, 0.5, 0.1697], ["Ga", 0.0, 0.8333, 0.1697], ["Ga", 1.0, 0.3333, 0.1697], ["N", 0.0, 0.5, 0.1836], ["N", 0.1667, 0.8333, 0.1836], ["N", 0.0, 0.0, 0.1836], ["N", 0.1667, 0.3333, 0.1836], ["N", 0.3333, 0.6667, 0.1836], ["N", 0.3333, 0.1667, 0.1836], ["N", 0.5, 0.5, 0.1836], ["N", 0.6667, 0.8333, 0.1836], ["N", 0.5, 0.0, 0.1836], ["N", 0.6667, 0.3333, 0.1836], ["N", 0.8333, 0.6667, 0.1836], ["N", 0.8333, 0.1667, 0.1836], ["Ga", 0.0, 0.5, 0.2263], ["Ga", 0.1667, 0.8333, 0.2263], ["Ga", 0.0, 0.0, 0.2263], ["Ga", 0.1667, 0.3333, 0.2263], ["Ga", 0.3333, 0.6667, 0.2263], ["Ga", 0.3333, 0.1667, 0.2263], ["Ga", 0.5, 0.5, 0.2263], ["Ga", 0.6667, 0.8333, 0.2263], ["Ga", 0.5, 0.0, 0.2263], ["Ga", 0.6667, 0.3333, 0.2263], ["Ga", 0.8333, 0.6667, 0.2263], ["Ga", 0.8333, 0.1667, 0.2263], ["N", 0.1667, 0.6667, 0.2402], ["N", 0.3333, 1.0, 0.2402], ["N", 0.1667, 0.1667, 0.2402], ["N", 0.3333, 0.5, 0.2402], ["N", 0.5, 0.8333, 0.2402], ["N", 0.5, 0.3333, 0.2402], ["N", 0.6667, 0.6667, 0.2402], ["N", 0.8333, 1.0, 0.2402], ["N", 0.6667, 0.1667, 0.2402], ["N", 0.8333, 0.5, 0.2402], ["N", 0.0, 0.8333, 0.2402], ["N", 1.0, 0.3333, 0.2402], ["H", 0.3333, 1.0, 0.2624], ["H", 0.1667, 0.1667, 0.2624], ["H", 0.3333, 0.5, 0.2624], ["H", 0.5, 0.8333, 0.2624], ["H", 0.6667, 0.6667, 0.2624], ["H", 0.6667, 0.1667, 0.2624], ["H", 0.8333, 0.5, 0.2624], ["H", 0.0, 0.8333, 0.2624], ["H", 1.0, 0.3333, 0.2624], ["O", 0.7991, 0.1416, 0.6482], ["O", 0.7864, 0.1935, 0.8494], ["O", 0.5098, 0.1984, 0.7052], ["Si", 0.1614, 0.4941, 0.6612], ["N", 0.8864, 0.5604, 0.9082], ["N", 0.6909, 0.9393, 0.8074], ["Zr", 0.6758, 0.673, 0.6749], ["Si", 0.3082, 0.4672, 0.9478], ["N", 0.1498, 0.4168, 0.7498], ["Zr", 0.8384, 0.3255, 0.6688], ["Zr", 0.0237, 0.8936, 0.6737], ["N", 0.8781, 0.6851, 0.9589], ["Si", 0.9253, 0.8347, 0.94], ["Si", 0.7965, 0.8515, 0.7272], ["N", 0.151, 0.3211, 0.9589], ["O", 0.3593, 0.9957, 0.7588], ["O", 0.073, 0.4737, 0.8982], ["Si", 0.6343, 0.6975, 0.9245], ["Zr", 0.664, 0.9765, 0.6759], ["Zr", 0.9729, 0.3764, 0.8498], ["N", 0.3697, 0.1891, 0.6552], ["O", 0.7724, 0.582, 0.8564], ["O", 0.3628, 0.3846, 0.7202], ["Si", 0.7039, 0.3983, 0.7888], ["O", 0.0112, 0.5742, 0.8567], ["Zr", 0.2106, 0.9616, 0.8889], ["O", 0.8142, 0.2566, 0.9069], ["N", 0.6613, 0.8187, 0.7043], ["O", 0.8145, 0.3835, 0.7108], ["Zr", 0.7758, 0.9963, 0.9367], ["O", 0.0738, 0.8885, 0.7546], ["Zr", 0.1318, 0.1399, 0.9345], ["O", 0.3549, 0.1417, 0.959], ["Si", 0.4486, 0.1077, 0.7834], ["O", 0.6607, 0.8313, 0.6486], ["O", 0.0542, 0.642, 0.7989], ["O", 0.1712, 0.8921, 0.8097], ["O", 0.1699, 0.3585, 0.6505], ["O", 0.5158, 0.5071, 0.6537], ["O", 0.8081, 0.1591, 0.7019], ["O", 0.6882, 0.3403, 0.651], ["O", 0.3498, 0.6658, 0.7238], ["O", 0.6119, 0.4657, 0.7991], ["O", 0.9642, 0.483, 0.9586], ["O", 0.3928, 0.9964, 0.9138], ["Zr", 0.6483, 0.1524, 0.8839], ["Zr", 0.6635, 0.1923, 0.73], ["Si", 0.7194, 0.8077, 0.7956], ["N", 0.704, 0.7966, 0.7585], ["O", 0.8699, 0.7657, 0.709], ["N", 0.9613, 0.9798, 0.9601], ["Zr", 0.9493, 0.7116, 0.8322], ["O", 0.0442, 0.3588, 0.8092], ["Si", 0.4898, 0.4998, 0.8061], ["O", 0.5587, 0.6709, 0.806], ["N", 0.6576, 0.5135, 0.7032], ["O", 0.9768, 0.1485, 0.9147], ["O", 0.066, 0.9151, 0.9201], ["O", 0.3861, 0.7819, 0.7799], ["O", 0.628, 0.3349, 0.889], ["O", 0.5114, 0.0399, 0.8072], ["Si", 0.1018, 0.0276, 0.7366], ["Zr", 0.9727, 0.2087, 0.7335], ["O", 0.2963, 0.4299, 0.9129], ["O", 0.5087, 0.6953, 0.9038], ["Zr", 0.3554, 0.5122, 0.8724], ["O", 0.2271, 0.8648, 0.9611], ["N", 0.3725, 0.6895, 0.8557], ["O", 0.8347, 0.1686, 0.9614], ["O", 0.9916, 0.014, 0.6498], ["Si", 0.2372, 0.0473, 0.8237], ["O", 0.5098, 0.0152, 0.9629], ["Zr", 0.1847, 0.8054, 0.7701], ["O", 0.3183, 0.0576, 0.8531], ["Zr", 0.99, 0.4627, 0.7775], ["N", 0.0836, 0.6207, 0.7405], ["N", 0.6852, 0.3893, 0.956], ["O", 0.276, 0.1614, 0.9058], ["Zr", 0.8403, 0.5708, 0.7226], ["N", 0.1758, 0.8729, 0.6553], ["O", 0.3089, 0.6086, 0.9582], ["Si", 0.3681, 0.999, 0.9497], ["N", 0.0074, 0.483, 0.6502], ["O", 0.5027, 0.9895, 0.6553], ["O", 0.5595, 0.982, 0.7205], ["O", 0.1817, 0.0184, 0.7061], ["N", 0.6473, 0.7978, 0.9553], ["Zr", 0.1981, 0.303, 0.8179], ["N", 0.6255, 0.5466, 0.9106], ["Zr", 0.4706, 0.3522, 0.6876], ["Zr", 0.4276, 0.8214, 0.8922], ["O", 0.3558, 0.1603, 0.8007], ["O", 0.1284, 0.4682, 0.6964], ["O", 0.8031, 0.82, 0.9151], ["O", 0.849, 0.7105, 0.6521], ["O", 0.1296, 0.1071, 0.8266], ["O", 0.81, 0.5043, 0.7635], ["O", 0.6309, 0.9819, 0.9074], ["Zr", 0.7297, 0.1507, 0.8028], ["N", 0.8362, 0.2094, 0.7617], ["O", 0.2993, 0.6383, 0.6519], ["O", 0.0445, 0.8454, 0.8619], ["O", 0.5126, 0.9618, 0.8598], ["N", 0.943, 0.009, 0.7252], ["N", 0.3951, 0.4271, 0.8359], ["Zr", 0.3542, 0.03, 0.6768], ["N", 0.6036, 0.2406, 0.7712], ["O", 0.3621, 0.4245, 0.7804], ["N", 0.1549, 0.1835, 0.7536], ["O", 0.8405, 0.7832, 0.8088], ["N", 0.4476, 0.4541, 0.9595], ["N", 0.8191, 0.3802, 0.8101], ["Si", 0.2694, 0.355, 0.7493], ["Zr", 0.9826, 0.3289, 0.9326], ["Si", 0.8471, 0.5276, 0.9454], ["O", 0.1934, 0.7521, 0.8963], ["Si", 0.7313, 0.5131, 0.8882], ["O", 0.1484, 0.3592, 0.8568], ["Zr", 0.5187, 0.8084, 0.7434], ["Si", 0.1832, 0.5548, 0.727], ["Zr", 0.5122, 0.3517, 0.932], ["Zr", 0.4797, 0.8359, 0.8217], ["Si", 0.0457, 0.6043, 0.8921]]}, "definitions": "The barrier for holes is the channel's valence edge less the insulator's, and that for electrons is the insulator's conduction edge less the channel's. By our own rule, the glass's valence edge passes over one filled level for every 20 anions, which in oxides usually puts it 0.2 to 0.7 eV under the highest, and with nitrogen can put it further. Its conduction edge passes over up to as many empty levels that are spread over fewer than ten atoms.", "run_times": ["r²SCAN and HSE06 on the channel's crystal (4 atoms): 11 s on 16 vCPUs (Intel Xeon).", "melt, quench and vibrations of the glass with PET-MAD, 6 runs (110 atoms): 3,071 to 3,466 s each on 4 vCPUs (AMD EPYC).", "r²SCAN relaxation of the glass in the DFT code, 6 runs (110 atoms): 198 to 617 s each on 16 vCPUs (AMD EPYC, Intel Xeon).", "levels of the glass in the DFT code, once with HSE06 and twice with dielectric-dependent PBE0, 6 runs (110 atoms): 205 to 353 s each on 16 vCPUs (AMD EPYC, Intel Xeon).", "melt and quench of the insulator on the channel with PET-MAD, 10 runs (291 atoms): 1,126 to 1,804 s each on 16 vCPUs (AMD EPYC, Intel Xeon).", "r²SCAN relaxation of the stack in the DFT code, 10 runs (381 atoms): 379 to 1,571 s each on 16 vCPUs (Intel Xeon)."]}